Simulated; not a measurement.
{"formula": "Tl2BaTe2", "space_group": "R-3m", "property": "electric field gradients and quadrupole couplings", "method": {"name": "r²SCAN+rVV10", "program": "dft", "known_error": "In our tests on 74 crystals, 83 quadrupole couplings of various elements lay typically 10% from the measured ones, and within 25% four times in five, though small ones can be far off."}, "notes": ["The gradients are for atoms at rest. Vzz is the tensor's principal value of largest size. A coupling is the size of eQVzz/h, for the isotope's tabulated quadrupole moment Q (Stone, IAEA, INDC(NDS)-0833, 2021).", "Spin–orbit coupling is left out, which can move the gradients at and beside Tl and Te. In our tests it moved some heavy elements' by next to nothing, and Bi's in Bi₂Se₃ by over half.", "We haven't compared a gradient at Tl with measurement, so the known error doesn't cover it.", "The remaining notes are on the crystal's structure and ground state.", "The gap in r²SCAN+rVV10 is typically 20 to 30% too narrow, by our tests.", "With spin–orbit coupling a gap in r²SCAN+rVV10 is usually too narrow, so it needn't be nearer the real one than the gap without."], "values": {"sites": {"Tl": {"Vzz_1e21_V_per_m2": 0.44, "asymmetry": 0.0}, "Ba": {"Vzz_1e21_V_per_m2": -0.125, "asymmetry": 0.0, "Vzz_axis": "along c", "isotope": "137Ba", "quadrupole_coupling_size_MHz": 0.713, "highest_NQR_line_MHz": 0.357}, "Te": {"Vzz_1e21_V_per_m2": -4.82, "asymmetry": 0.0}}}, "structure": {"cell": {"a": 4.854, "c": 28.055}, "sites": [["Tl", "6c", 0, 0, 0.2012], ["Ba", "3a", 0, 0, 0], ["Te", "6c", 0, 0, 0.4066]], "relaxed_in": "r²SCAN+rVV10", "starting_structure": "a calculated one from the Alexandria database"}, "ground_state": {"method": "r²SCAN+rVV10", "program": "dft", "energy_above_hull_meV_per_atom": 19, "magnetic_order": "none"}, "run_times": {"this_property": ["r²SCAN+rVV10 single point with electric field gradients (5 atoms, 242 k-points): 16 s on 4 vCPUs (Intel Xeon)."]}}